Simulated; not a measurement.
{"formula": "SnP2S6", "space_group": "R3", "property": "the band gap in LAK, TASK, mTASK or HLE17, semilocal stand-ins for a hybrid", "method": {"name": "a meta-GGA made for gaps, starting from the crystal as relaxed in r²SCAN+rVV10", "program": "VASP 6.6.1", "settings": {"functional": "HLE17"}, "run_in": "HLE17", "in_general": "Each meta-GGA is self-consistent on the ground state's structure and magnetic order, without spin–orbit coupling. Against measured gaps, our mean signed errors for s–p semiconductors and for insulators over 4.5 eV were: TASK +0.1 and −0.5 eV, mTASK +0.4 and +0.5, LAK −0.2 and −2.4, HLE17 −0.3 and −1.7, and r²SCAN −0.6 and −2.5. All were low for oxides with empty d shells, and TASK averaged −0.7 in oxides and fluorides. VASP gives the levels, and our own scripts find the band edges. Any check in GPAW calls Libxc through a wrapper of our own for LAK and HLE17, and makes some of its PAW files afresh.", "caveats": ["HLE17's authors scaled its exchange and correlation empirically, partly to match semiconductors' measured band gaps, and this crystal may have been among those used."]}, "values": {"band_gap_in_HLE17_in_eV": 1.48, "excess_of_the_least_direct_gap_over_the_band_gap_in_HLE17_in_eV": 0.2}, "structure": {"cell": {"a": 6.017, "c": 19.484}, "sites": [["Sn", "3a", 0, 0, 0], ["P", "3a", 0, 0, 0.2757], ["P", "3a", 0, 0, 0.3896], ["S", "9b", 0.0122, 0.3393, 0.0845], ["S", "9b", 0.0132, 0.676, 0.9148]], "relaxed_in": "r²SCAN+rVV10", "starting_structure": "a calculated one from the Materials Project"}, "notes_on_the_results": {"notes": ["Band gap in HLE17, by VASP, on the structure that r²SCAN+rVV10 gave: 1.48 eV, indirect, from a point near k = (0.69, −0.35, 0.16) to Γ. The least direct gap is 1.67 eV, at a point near k = (0.35, 0.31, 0). Here k is in the reciprocal axes of the conventional cell.", "Band gap in r²SCAN+rVV10 itself, by our DFT code in the ground state: 1.56 eV, indirect, from a point near k = (0.68, −0.34, 0.25) to Γ."]}, "run_times": {"this_calculation": ["VASP, HLE17 ground state and band-edge search (9 atoms, 4×4×4 k-mesh): 3.1 min on 16 vCPUs (AMD EPYC)."]}}